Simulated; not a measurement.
{"formula": "SrC2O4·H2O", "space_group": "P-1", "property": "elastic stiffness", "method": {"name": "r²SCAN, from the stresses under strains of about 1% with the atoms relaxed, at 0 K", "program": "dft", "known_error": "In our tests of r²SCAN on semiconductors and insulators without moments, the bulk modulus was typically 6% from the measured one (167 crystals), and the shear modulus 4%, mostly too high (57)."}, "notes": ["The constants are the independent ones, in Voigt's notation, with x along a and y in the plane of a and b.", "The first three moduli are a polycrystal's, as Hill's means of Reuss's and Voigt's bounds, and they give the sound speeds and the Debye temperature. The hydrostatic bulk modulus is a single crystal's, in the limit of zero pressure. The minimum conductivity is Cahill's estimate of what vibrations alone would carry in the same solid fully disordered, at high temperature, and isn't the crystal's.", "An elastically stable crystal can still have unstable vibrations.", "The remaining notes are on the crystal's structure and ground state.", "The gap in r²SCAN is typically 20 to 30% too narrow, by our tests."], "caution": "Some of these results are doubtful; see the notes after them.", "values": {"bulk_modulus_GPa": 33.2, "shear_modulus_GPa": 14.0, "young_modulus_GPa": 36.8, "poisson_ratio": 0.31, "elastically_stable": true, "elastic_constants_GPa": {"C11": 96.9, "C12": 45.1, "C13": 28.4, "C22": 77.5, "C23": 13.3, "C33": 63.8, "C44": 6.4, "C55": 16.1, "C66": 37.7, "C14": 1.7, "C15": 10.9, "C16": 18.8, "C24": -0.5, "C25": 5.7, "C26": 3.5, "C34": -1.7, "C35": 15.6, "C36": 13.6, "C45": 6.7, "C46": 0.9, "C56": 4.5}, "density_g_per_cm3": 2.62, "hydrostatic_bulk_modulus_GPa": 20.6, "bulk_modulus_bounds_GPa": [20.6, 45.8], "shear_modulus_bounds_GPa": [5.9, 22.1], "universal_anisotropy_index": 15, "bulk_over_shear_modulus": 2.37, "young_moduli_along_x_y_z_GPa": [58.6, 54.5, 27.7], "linear_compressibilities_along_x_y_z_per_TPa": [3.43, 11.4, 33.4], "longitudinal_sound_speed_km_per_s": 4.45, "transverse_sound_speed_km_per_s": 2.31, "mean_sound_speed_km_per_s": 2.59, "debye_temperature_K": 334, "minimum_lattice_thermal_conductivity_W_per_m_K": 0.95}, "structure": {"cell": {"a": 6.501, "b": 6.518, "c": 6.522, "alpha": 77.93, "beta": 70.53, "gamma": 71.35}, "sites": [["Sr", "2i", 0.192, 0.1885, 0.4804], ["H", "2i", 0.283, 0.3131, 0.9918], ["H", "2i", 0.3262, 0.513, 0.0543], ["C", "2i", 0.0647, 0.0637, 0.0331], ["C", "2i", 0.3954, 0.6032, 0.5032], ["O", "2i", 0.0716, 0.0261, 0.2275], ["O", "2i", 0.1515, 0.1946, 0.8856], ["O", "2i", 0.2151, 0.572, 0.502], ["O", "2i", 0.3538, 0.357, 0.0824], ["O", "2i", 0.425, 0.7826, 0.5094]], "relaxed_in": "r²SCAN", "starting_structure": "a calculated one from the Materials Cloud three-dimensional crystals database, as copied in the data set Massive Atomic Diversity"}, "ground_state": {"method": "r²SCAN", "program": "dft", "energy_above_hull_meV_per_atom": 56, "magnetic_order": "none"}, "notes_on_the_results": {"notes": ["The crystal is so anisotropic that its polycrystal's moduli are only a rough guide."]}, "run_times": {"this_property": ["r²SCAN relaxation in a fixed cell for the elastic constants, 13 runs (20 atoms, 80 k-points): from 10 s (2 steps) to 22 s (5 steps) on 16 vCPUs (AMD EPYC), summing to 3.6 min."]}}